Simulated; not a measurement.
{"formula": "CoPd3Te8", "space_group": "C2/m", "property": "optical response and colour of a metal", "method": {"name": "r²SCAN+rVV10", "program": "dft", "known_error": "In our tests on 21 metals, its reflectance near 633 nm missed the measured one by 4 percentage points in the median, but by 19 to 28 in copper, TiN and AuAl₂, and in an earlier test by 38 in VN."}, "notes": ["The spectrum is that of independent particles, without local fields or spin–orbit coupling. The free electrons' damping isn't calculated, but taken as 0.1 eV. The transitions between bands are smeared by 0.1 eV, and their lifetimes, which would smooth peaks and dips, are left out.", "A reflectance is a flat surface's at normal incidence, and the colour is that of its mirror reflection in daylight. They and ε are means over polarisations. The film is free-standing and has that mean ε, and the sunlight is AM1.5G. The sphere is far smaller than the wavelength, and a value for a range is a mean over photon energy.", "Local fields would change ε most for light polarised perpendicular to its layers.", "The lowest plasmon is taken as the first energy at which ε₁ rises through zero with an ε₂ under 2, or under 5 if that zero is sharp. The strongest peak of energy loss can lie far higher. Over 8 eV ε₁ often grazes zero, so the plasmon can be many eV wide, and another zero could have counted. Its energy hasn't been tested against measurement."], "values": {"unscreened_plasma_energy_of_free_electrons_eV": 3.71, "least_unscreened_plasma_energy_over_polarisations_eV": 3.09, "polarisation_of_plasmon_and_onset": "in the direction in which the crystal conducts best", "lowest_plasmon_eV": 18.11, "interband_onset_eV": null, "reflectance_percent": {"450 nm": 64, "550 nm": 67, "633 nm": 69, "650 nm": 69}, "permittivity_at_633_nm": {"ε1": -13, "ε2": 24}, "interband_ε2": {"0.5 eV": 88, "0.75 eV": 63, "1 eV": 42, "1.25 eV": 37, "1.5 eV": 32, "2 eV": 23, "3 eV": 9.8, "5 eV": 4.0}, "plasmonic_quality_−ε1/ε2_at_633_nm": 0.55, "colour_CIELAB": {"L*": 86, "a*": 0, "b*": 3, "C*": 3}, "sunlight_absorbed_by_an_opaque_piece_percent": 32, "daylight_through_a_10_nm_film_percent": 21, "width_of_hyperbolic_range_eV": 0.0, "absorption_of_a_small_sphere_in_water_um2_per_um3": {"400 to 700 nm": 16, "700 to 1350 nm": 3.8}, "mean_interband_ε2_from_800_to_2500_nm": 49}, "structure": {"cell": {"a": 10.43, "b": 7.985, "c": 8.638, "beta": 126.73}, "sites": [["Co", "2a", 0, 0, 0], ["Pd", "2b", 0, 0.5, 0], ["Pd", "4f", 0.25, 0.25, 0.5], ["Te", "4i", 0.035, 0, 0.3196], ["Te", "4i", 0.4645, 0, 0.6656], ["Te", "8j", 0.2058, 0.2377, 0.1546]], "relaxed_in": "r²SCAN+rVV10", "starting_structure": "a guess, made by putting other elements into another crystal's structure, and relaxing or resizing it with learned potentials"}, "ground_state": {"method": "r²SCAN+rVV10", "program": "dft", "energy_above_hull_meV_per_atom": 5, "magnetic_order": "none"}, "notes_on_the_results": {"notes": ["The free electrons' plasma energy is 3.71 eV (4.1 along b, 3.8 at 52° from c and 3.1 at 15° from a). The plasmon is given for light polarised in the direction in which the crystal conducts best. That polarisation's ε₁ first rises through zero at 4.72 eV, but with an ε₂ of 3.0 that is too damped to count as a plasmon. With such a loss a zero counts only if its width is under a fifth of its energy, and this one's width is 0.97 eV. The lowest zero that is sharp, or has little loss, is the plasmon at 18.11 eV.", "Up to 8 eV, the mean ε₂ of the transitions between bands has a local peak of 5.6 at 6.8 eV. For light polarised in the direction in which the crystal conducts best, the ε₂ of the transitions between bands is already over 1 at 0.3 eV, the lowest energy that is looked at, so no onset is given. A clear window, in which it stays under 1 just above the plasmon, is looked for only where the plasmon lies under 5 eV.", "At 633 nm, depending on the polarisation, the reflectance runs from 64 to 73%, a contrast of 8 points by the unrounded values.", "Between 0.5 and 5 eV, a small sphere of it in water absorbs with its most prominent peak at 4.44 eV, where its cross-section for each volume is 100 μm² per μm³ and ε is −1.6 + 3.4i for the polarisation that absorbs most. The sphere's plasmon needs ε₁ near −3.5 and a small ε₂.", "From 4.72 eV to 7.04 eV, ε₁ is negative for one polarisation and positive for another, and that is the widest of several such stretches. But to count as hyperbolic it has to be larger in size than ε₂ in both, and no such range is 0.05 eV wide. Within that stretch it comes nearest at 5.40 eV, where ε is −1.2 + 3.8i along a and 1.3 + 3.9i along b."]}, "run_times": {"this_property": ["r²SCAN+rVV10 single point with independent-particle optics (12 atoms, 245 k-points, 202 bands, k·p interpolation between the k-points): 2.7 min on 16 vCPUs (Intel Xeon)."]}}